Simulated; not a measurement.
{"film": "TaN", "face": "ε-TaN(10-11)", "precursor": "TaI5", "co_reactants": ["H2", "NH3"], "about": "A calculated cycle of thermal atomic layer deposition (ALD), in growth on one face of the film itself, so it says nothing of nucleation on another material. Its values are calculated, and use a measurement only where they say so. The precursor and the process may never have been tried, and volatility wasn't calculated. * marks an adsorbed species, (g) a gas and (s) a solid. Formulas show which atoms are joined, and no multiple bonds.", "caveat": "In rev-vdW-DF2's tests of this slab with Cl, CO and an adatom, a finer k-mesh than the energies' moved an energy of adsorption by up to 0.02 eV (0.7%), a wider cell (where the site was the same) by 0.006 eV (0.3%), and more held layers by 0.03 eV (1.1%), where the percentages are of those energies' mean size. Vibrations are taken on a rigid slab, so by the reduced mass the stretch of a bond to one of its N, other than H's, can be a quarter or more too low. The film is taken to be this form of the crystal, though it may grow in another, or be amorphous.", "series": ["Thermal ALD on ε-TaN(10-11) with H2 and then NH3, in which the metal's precursor changes", "Thermal ALD on ε-TaN(10-11) from TaI5, in which the co-reactant changes", "Thermal ALD from TaI5 and H2 and then NH3, in which the film or its face changes"], "conditions": "TaI5 at 10 Pa for 2 s, then H2 at 100 Pa for 10 s, then NH3 at 100 Pa for 10 s, each followed by 5 s in vacuum.", "method": {"slab": "The slab was cut from the crystal at rev-vdW-DF2's lattice (a = 5.210, c = 2.913 Å), and is 9.2 Å thick, with its lowest 58% of atoms held and N outermost. In rev-vdW-DF2 it had the lowest surface energy of 12 endings with the film's own formula, of 4 low-index faces that aren't polar, each in its smallest cell.", "dft": "Plane-wave PAW DFT in our DFT code. Each adsorbed fragment and each step was calculated alone on a slab about 11 to 14 Å wide. Learned potentials proposed poses and paths, and rev-vdW-DF2 gave the structures and the adsorbates' harmonic vibrations. r²SCAN+rVV10, optB88-vdW and RPBE are single points on those. optB88-vdW is close kin to rev-vdW-DF2, so their agreement shows little. RPBE has no dispersion, and can leave a molecule unbound on those structures, which acts as a false barrier to its landing, so its kinetics means little for bulky precursors.", "network": "The steps were listed by rule: the loss of each ligand, the scissions of small fragments, chosen transfers of H and of ligands, and the ways to volatile products. A step outside that list may be faster. A metal complex or silane that any of our cycles doses is taken only in the pose in which it lands, even where a step makes it on the face. Some have a form that is lower by 0.2 to about 2 eV, so such a step can be far too slow. On a nitride the metal can also take one NH3, or a fragment of it, which may have fewer H as ligands leave. It keeps that while its other ligands leave in one assumed order. The metal and its N then join a nitride as at a kink, bare or with one adsorbed O, or in the further run with one halogen, and nitrides can grow in every run. No N bridges two adsorbed metal atoms, and the slab's own N can be bonded to, but leaves only by way of the solid. An amine or a hydrazine gives the metal N only by breaking on the face. For crowding, species with only N, H and the metal count as a co-reactant's, whichever reactant brought their N.", "rates": "Harmonic transition-state theory, on the adsorbates' own modes less a saddle's lowest, with those under 50 cm⁻¹ raised to that, and ideal gases with their full entropy. There's no tunnelling, and equivalent paths count once. Diffusion and a molecule's landing in its adsorbed state are assumed to have no barrier. An atom joins or leaves a solid, with no barrier, as a bare adatom. On a flat face a lone one usually lies well above the solid, so the last ligand may leave more easily at a real step or island. A metal atom can also do so with one of the face's O, as at a kink, and in a further run with one halogen. Either can give etching, which may or may not be real. Where DFT's layers of a compound film's own elements, or of Al or Zn, gather into islands, atoms also pass straight between those and the solids, which can speed etching as well as growth, though a step's values are a lone adatom's. Other atoms first have to leave theirs.", "simulation": "Our own mean-field rate equations, with 15 sites a nm² and nothing fitted to measurements, ran from the clean face for up to 100 cycles. Residues can go on building up for thousands, so even a growth that isn't marked as still changing may later fall, or stop. By-products never return, one with a metal, Si or B but no C or H leaves no faster than its vapour pressure in that functional allows (where it isn't also a reactant, and the calculated solids and 100 Pa of O2 can make it up; RPBE's is often many powers of ten above the others', and can give false etching), and the face keeps its structure. In a cycle, residues stay on top and block the face, and a solid that their chemical potentials favour is only noted. The precursor was also run by itself, on the steps that all its cycles on this face share, and once more with its metal's carbides, nitrides, oxides and phosphides free to grow and one atomic layer of the film within reach. Any carbon of its own can also become graphite, with no barrier, in a third such run, and in no other. In those three its own O, and its N except on a nitride, are crowded as its other fragments are. No other solid has a surface of its own, so the model can miss the growth of an oxide that ends a real window. The cycles ended sooner only where they repeated exactly, or were very slow to integrate. Any others are marked as still changing if their deposit varied by over 5% plus 0.005 atoms a nm² in the last 30, unless they swing. A swing's mean can depend on the time steps. The metal and each calculated compound of the film's two elements can grow, with no barrier to nucleation or to mixing, though a bare metal atom reaches a compound only through its pure solid, and one atomic layer of the earlier film can react in each cycle, or in the whole of a reactant's run by itself. Many windows rest on that depth. Bare foreign adatoms that are under 1e-20 a site name no solid, unless the face also holds islands of them, or bare carbon chains.", "crowding": "A fragment's binding weakens as in DFT's layers of it, or of one with the same two or more atoms other than H, and steeply beyond the densest, which a small cell can make too sharp for a large ligand. Any other, and NH3, is raised by the layer's spreading pressure times its van der Waals footprint, and if it's volatile by at most its binding. Any attraction in DFT's layers is left out, unless single atoms gather into islands. A gas with a calculated vapour pressure counts as volatile above 1e-4 Pa, a sharp switch that can itself start or stop the growth. Only this cycle's own layers lend their curves, so another cycle on this face may crowd the same fragment differently. A molecule that may lie on top of the layer takes almost no room, so one that evaporates slowly can pile up past a layer. A metal complex's saddle is raised as its reactants are, and any other by the mean of its two sides. There are no hydrogen bonds between unlike species, so NH3 and H2O are hindered too much. In 5678 of our rev-vdW-DF2 calculations of a fragment or a saddle in a layer of another, made after this rule was chosen, the mean rise was 0.52 eV, and 0.80 eV by this rule, whose mean error was 0.50 eV (77% of the rises' mean size). 40% of those layers were of O, CO, Cl or F, and 75% on pure metals. A full layer can jam, since a step's products need their whole size in it, which can give a false lack of growth. Growth can be very sensitive to those sizes: making one residue 7% smaller cut one cycle's a hundredfold, and giving fragments that differ only in H their own sizes, in place of one, moved some onsets by over 200 K, in several functionals alike. The model also assumes that H crowds only H, that bare metal atoms crowd only each other, that a co-reactant's own O, N, halogen, Si, B, Al or Zn species crowd only each other (but for O beside a halide or oxide precursor), and that all the rest crowd each other. In DFT's layers those groups do crowd each other. The assumption stands in for a real layer's defects and for reactions on top of it, so the groups' amounts can add up to more than a real face holds. One further run has a single group."}, "checks_against_measurements": ["This model missed our pass mark against published processes (70% of each outcome right, and temperatures within 50 K, better than guessing their median and 75% in order). So did an earlier version, whose cases guided its changes. It ran at its own doses, on flat faces, and is fitted to no case, but wasn't built blind to any. Growth counted, self-limited or not, at any temperature that the paper tried, unless one foreign solid stayed favoured. The figures are rev-vdW-DF2's. Its new cases are too few for a pass. Of 6 processes that grew the metal, it grew it in 3, but all of those are just old cases with one more dose. In 6 that grew an oxide or a nitride, it grew no metal, but nothing else either. For 7 precursors, its temperatures of decomposition were a mean 219 K from the published ones (42% of the absolute temperature; +162 K with its sign), or 120 K (23%; +40 K) if their carbon can become graphite, against 85 K for guessing their median. Many of the published ones are only upper bounds, and one is disputed. On the old cases, which are no test of the changes, it grew the metal in 19 of the 24 that did (RPBE in 4, and rev-vdW-DF2 in 2 if every adsorbate crowds every other), and wrongly in 3 of the 11 that didn't. It was off by 78 K (16%; +58 K) in 18 lowest reported temperatures of growth, against 47 K for guessing, and by 267 K (50%; +255 K) in 8 of decomposition, or 126 K (24%; +37 K) with graphite, against 86 K. Temperatures outside 50 to 650 °C count as those ends, and without graphite 9 of the 15 precursors didn't decompose below 650 °C. Most of the processes that grew the metal burn the ligands of Ru, Rh or Ir, and none confirms the model's growth from a chloride, or of a silicide or an aluminide.", "The model also missed our pass mark on published processes for Co, Cu, Ni, Pt, W and four nitrides, with no silicide or aluminide among them. They were listed beforehand, but the model was then changed after runs on closely related cycles, and a few weren't calculated. In rev-vdW-DF2 it grew the metal in 13 of 15 that did (7 if every adsorbate crowds every other, and 4 in RPBE), though two of those were only a Cu precursor's own decomposition. The count stayed at 13 until more of nitrogen's steps were added, which made it 14, but that came after these results had been seen, so the gain is no test. It grew the metal in just 2 of 12 more that had been set aside as poorer tests. It grew a conducting nitride in 2 of 10 that did, and only from 450 °C. Of 28 that gave an oxide, another nitride or nothing, it wrongly grew the conductor in 11 (4 with that crowding), and nothing in 14. With O₂ or O₃ as the only co-reactant, all 12 processes of Co, Cu, Ni and W really gave oxides, but it gave the metal in 7. It was off by a mean 122 K (23% of the absolute temperature; +89 K with its sign) in 11 lowest reported temperatures of growth, most of all on the nitrides, against 79 K for guessing their median. In 11 temperatures of decomposition, many only bounds and none on Cu or Ni, it was off by 264 K (51%; +264 K), or 135 K (26%; +84 K) with graphite, against 66 K. Those figures count as 650 °C the 2 that didn't grow below that, and the 7 that didn't decompose (1 with graphite).", "Against the tabulated enthalpies of 26 whole reactions of 12 precursors (halides, carbonyls and RuO₄), for each molecule of precursor, the mean absolute error was 1.57 eV (47% of the mean size) in rev-vdW-DF2, 1.59 (47%) in r²SCAN+rVV10, 1.94 (57%) in optB88-vdW and 1.76 (52%) in RPBE. Every one was too far uphill in every method, so the methods' spread doesn't show this error. VASP repeated three of them in all but RPBE, and was a further 0.05 to 0.36 eV uphill (2% to 13% of the error). In rev-vdW-DF2, 93 differences between them of over 0.3 eV (5.1 on average) were 15% off, and 95% had the right sign. So rev-vdW-DF2 missed our pass mark (0.5 eV and 15%). For 3 that burn two precursors' ligands, the mean absolute error was 5.53 eV (8.9% of the mean size) in rev-vdW-DF2, 4.46 (7.1%) in r²SCAN+rVV10, 5.67 (9.1%) in optB88-vdW and 4.88 (7.8%) in RPBE. So rev-vdW-DF2 missed our pass mark (the same).", "Against 15 barriers of small molecules on Ru, Rh, Ir and NiAl, derived from measurements (three are those of functionals that match molecular beams, one of them RPBE), the mean absolute error was 0.41 eV (46% of the mean size) in rev-vdW-DF2, 0.50 (55%) in r²SCAN+rVV10, 0.35 (39%) in optB88-vdW and 0.16 (18%) in RPBE. On average rev-vdW-DF2 put the 7 from the gas 0.56 eV (77%) too low, the 5 splittings on the surface 0.29 eV (31%) too low and the 3 recombinations 0.28 eV (22%) too high. In rev-vdW-DF2, 29 differences between them of over 0.2 eV (0.87 on average) were 58% off, and 86% had the right sign. So rev-vdW-DF2 missed our pass mark (0.2 eV and 25%, with differences under 50% off and 85% right in sign). RPBE met it. Trends between faces are barely tested. No measured case had a halogen, a precursor or a large ligand, or was on Mo or a silicide.", "Against 9 binding energies of H, O and small molecules on Ru, Rh and Ir, derived from measurements, the mean absolute error was 0.33 eV (29% of the mean size) in rev-vdW-DF2, 0.49 (43%) in r²SCAN+rVV10, 0.33 (29%) in optB88-vdW and 0.29 (25%) in RPBE. In rev-vdW-DF2, all of them were too strong. RPBE's error is mostly that of NH₃ and two alkanes, which it binds too weakly or not at all. In rev-vdW-DF2, 7 differences between them of over 0.2 eV (0.61 on average) were 25% off, and 100% had the right sign. So rev-vdW-DF2 missed our pass mark (0.2 eV and 25%, with differences under 50% off and 85% right in sign). Trends between faces are barely tested. No measured case had a halogen, a precursor or a large ligand, or was on Mo or a compound."], "this_network": {"fragments": 59, "steps": {"with a saddle": 84, "with no saddle on their lowest proposed path": 10, "with an estimated top": 30, "dropped, since a fragment of theirs falls apart by itself": 6, "left out for want of a value": 4}, "layers": 7, "left_out": ["Ta(NH2)I5* → Ta(HI)(NH)I4*", "Ta(NH2)I5* + H* → Ta(NH2)I4* + HI*", "TaNI4* → TaI4* + N*", "Ta(NH2)I2* → Ta(HI)(NH)I*"]}, "how_steps_are_given": "Each functional's list is the reaction energy and the barrier (electronic, in eV), and log10 of the rate constant per second at 200, 300 and 400 °C. All are for the bare face, and count from reactants that lie apart, so crowding changes them. A rate is the constant times each reactant's coverage, and a landing's is for one site at its dose's pressure. The bonds and the prefactor are rev-vdW-DF2's, and the prefactor goes with the electronic barrier at 300 °C. The lists of fastest steps rank only scissions, chosen transfers and desorption, and not additions or most other reverse steps, which may be faster.", "cycle": {"simulation": "rev-vdW-DF2's at 375 °C", "outcome": "self-limited growth; a dose converts or removes nearly all of the main solid within reach, so the amounts may depend on that assumed depth", "its last cycle's balance for each Ta atom, to two figures, without traces but with side reactions, which an endless supply of gas can make huge": "45 TaI5(g) + 460 NH3(g) → 0.012 Ta4N5(s) + 0.17 Ta5N6(s) + 0.11 TaN(s) + 44 TaI4(g) + 690 H2(g) + 25 I2(g) + 230 N2(g) + 0.088 I(g)", "doubt": "For its gases to leave at 375 °C, the model's crowding has to weaken their binding: TaI4's by at least 2.9 eV and I2's by at least 3.2 eV. On a real face they may stay, or react in another way.", "route": "One closed route along that cycle's net flows, for one unit of Ta5N6. Others run beside it, so its net reaction needn't be the balance. On balance this route takes up no H2.", "net": {"reaction": "5 TaI5(g) + 6 NH3(g) → Ta5N6(s) + 9 H2(g) + 25/2 I2(g)", "electronic energy, and free energy at 200, 300 and 400 °C with each gas at 1 bar, in eV": {"rev-vdW-DF2": [8.08, 0.77, -0.31, -1.39], "r²SCAN+rVV10": [9.86, 2.55, 1.47, 0.39], "optB88-vdW": [8.33, 1.03, -0.05, -1.14], "RPBE": [11.29, 3.98, 2.9, 1.82]}, "agreement": "The functionals disagree on the sign at 300 °C, where they differ by up to 3.21 eV, or 271% of its mean size."}, "doses": [{"dose": "TaI5", "sum": "5 TaI5(g) + 5 N* → 5 TaN(s) + 25/2 I2(g)", "steps": [{"step": "TaI5(g) → TaI2* + 3 I*", "times": "5", "note": "No minimum was found for TaI5*, whose pieces stand for it.", "rev-vdW-DF2": [-8.53, 0.0, 3.5, 3.4, 3.4], "r²SCAN+rVV10": [-9.21, 0.0, 3.5, 3.4, 3.4], "optB88-vdW": [-8.49, 0.0, 3.5, 3.4, 3.4], "RPBE": [-6.08, 0.0, 3.5, 3.4, 3.4]}, {"step": "TaI2* + N* → TaNI2*", "times": "5", "rev-vdW-DF2": [-0.96, 0.46, 7.9, 8.7, 9.3], "r²SCAN+rVV10": [-1.15, 0.5, 7.5, 8.5, 9.1], "optB88-vdW": [-1.06, 0.44, 8.1, 8.9, 9.5], "RPBE": [-1.18, 0.5, 7.5, 8.4, 9.1], "bonds_at_the_saddle": "Ta–N 3.39 Å", "log10_prefactor": 12.8}, {"step": "TaNI2* → TaNI* + I*", "times": "5", "rev-vdW-DF2": [-0.14, 0.02, 11.8, 11.8, 11.8], "r²SCAN+rVV10": [-0.11, 0.08, 11.1, 11.3, 11.4], "optB88-vdW": [-0.08, 0.09, 11.1, 11.2, 11.4], "RPBE": [-0.15, 0.19, 10.0, 10.4, 10.6], "bonds_at_the_saddle": "Ta–I 3.95 Å", "log10_prefactor": 12.0}, {"step": "TaNI* → TaN* + I*", "times": "5", "rev-vdW-DF2": [-0.08, 0.24, 9.9, 10.3, 10.6], "r²SCAN+rVV10": [-0.05, 0.25, 9.8, 10.2, 10.6], "optB88-vdW": [-0.14, 0.15, 10.8, 11.1, 11.3], "RPBE": [0.12, 0.37, 8.5, 9.2, 9.7], "bonds_at_the_saddle": "Ta–I 3.04 Å", "log10_prefactor": 12.5}, {"step": "TaN* → TaN(s), as at a kink, with no saddle by assumption", "times": "5", "reaction_energy_eV": {"rev-vdW-DF2": -1.39, "r²SCAN+rVV10": -1.53, "optB88-vdW": -1.29, "RPBE": -1.14}}, {"step": "2 I* → I2(g)", "times": "25/2", "note": "No minimum was found for I2*, whose pieces stand for it.", "rev-vdW-DF2": [5.37, 5.37, -40.9, -31.1, -24.2], "r²SCAN+rVV10": [5.88, 5.88, -46.3, -35.6, -28.0], "optB88-vdW": [5.44, 5.44, -41.7, -31.7, -24.7], "RPBE": [4.41, 4.41, -30.7, -22.6, -17.0], "log10_prefactor": 16.1}]}, {"dose": "NH3", "sum": "5 TaN(s) + 6 NH3(g) → Ta5N6(s) + 9 H2(g) + 5 N*", "steps": [{"step": "NH3(g) → NH3*", "times": "6", "rev-vdW-DF2": [-1.69, 0.0, 5.3, 5.2, 5.2], "r²SCAN+rVV10": [-1.84, 0.0, 5.3, 5.2, 5.2], "optB88-vdW": [-1.72, 0.0, 5.3, 5.2, 5.2], "RPBE": [-1.22, 0.0, 5.3, 5.2, 5.2]}, {"step": "NH3* → NH2* + H*", "times": "6", "rev-vdW-DF2": [-1.23, 0.82, 5.1, 6.3, 7.1], "r²SCAN+rVV10": [-1.3, 0.83, 4.9, 6.1, 7.0], "optB88-vdW": [-1.26, 0.85, 4.7, 6.0, 6.9], "RPBE": [-1.04, 0.94, 3.7, 5.2, 6.2], "bonds_at_the_saddle": "N–H 1.40 Å", "log10_prefactor": 13.4}, {"step": "NH2* → NH* + H*", "times": "6", "rev-vdW-DF2": [-0.64, 1.0, 4.3, 5.8, 6.9], "r²SCAN+rVV10": [-0.66, 1.03, 3.9, 5.5, 6.7], "optB88-vdW": [-0.66, 1.06, 3.6, 5.3, 6.5], "RPBE": [-0.55, 1.1, 3.2, 4.9, 6.2], "bonds_at_the_saddle": "N–H 1.44 Å", "log10_prefactor": 14.6}, {"step": "NH* → H* + N*", "times": "6", "rev-vdW-DF2": [-0.04, 1.58, -2.6, 0.1, 2.0], "r²SCAN+rVV10": [-0.03, 1.64, -3.1, -0.3, 1.6], "optB88-vdW": [-0.07, 1.62, -3.0, -0.2, 1.8], "RPBE": [-0.02, 1.62, -2.9, -0.2, 1.8], "bonds_at_the_saddle": "N–H 1.46 Å", "log10_prefactor": 14.1}, {"step": "5 TaN(s) + N* → Ta5N6(s)", "reaction_energy_eV": {"rev-vdW-DF2": 0.7, "r²SCAN+rVV10": 0.81, "optB88-vdW": 0.7, "RPBE": 0.83}}, {"step": "2 H* → H2(g)", "times": "9", "note": "No minimum was found for H2*, whose pieces stand for it.", "rev-vdW-DF2": [1.92, 1.92, -4.5, -1.0, 1.4], "r²SCAN+rVV10": [2.09, 2.09, -6.3, -2.5, 0.2], "optB88-vdW": [1.9, 1.9, -4.3, -0.9, 1.6], "RPBE": [1.61, 1.61, -1.2, 1.7, 3.8], "log10_prefactor": 15.9}]}]}, "competing_reactions": {"fastest_steps_of_each_reactant_and_ligand": {"NH3*": [{"step": "NH3* + N* → NH2* + NH*", "rev-vdW-DF2": [-1.19, 0.25, 10.9, 11.1, 11.2], "r²SCAN+rVV10": [-1.27, 0.26, 10.7, 11.0, 11.1], "optB88-vdW": [-1.19, 0.29, 10.4, 10.7, 10.9], "RPBE": [-1.02, 0.39, 9.4, 9.8, 10.2], "bonds_at_the_saddle": "N–H 1.34 Å, N–H 1.34 Å", "log10_prefactor": 13.2}, {"step": "NH3* + NH* → 2 NH2*", "rev-vdW-DF2": [-0.59, 0.72, 5.4, 6.5, 7.2], "r²SCAN+rVV10": [-0.64, 0.74, 5.2, 6.3, 7.1], "optB88-vdW": [-0.6, 0.77, 4.8, 6.0, 6.9], "RPBE": [-0.49, 0.88, 3.7, 5.1, 6.1], "bonds_at_the_saddle": "N–H 1.34 Å, H–N 1.35 Å", "log10_prefactor": 12.8}, {"step": "NH3* → NH2* + H*", "values": "as above"}, {"step": "NH3* → NH3(g)", "rev-vdW-DF2": [1.69, 1.69, -1.3, 1.6, 3.6], "r²SCAN+rVV10": [1.84, 1.84, -3.0, 0.2, 2.5], "optB88-vdW": [1.72, 1.72, -1.6, 1.3, 3.4], "RPBE": [1.22, 1.22, 3.7, 5.7, 7.1], "log10_prefactor": 16.4}]}, "the_precursor_alone": {"about": "One dose and purge of the precursor on the clean face at 400 °C, in rev-vdW-DF2's simulation.", "gases_given_off_less_taken_up_per_nm2": {"TaI5(g)": -550, "TaI4(g)": 550, "I2(g)": 280, "I(g)": 0.8}, "left_on_each_nm2": {"I*": 3.5, "TaNI3*": 0.58}, "doubt": "For its gases to leave at 400 °C, the model's crowding has to weaken their binding: TaI4's by at least 2.8 eV, I2's by at least 3.1 eV and I's by at least 1.8 eV. On a real face they may stay, or react in another way.", "one_of_its_routes": "TaI5(g) → TaI4(g) + 1/2 I2(g)", "steps": [{"step": "TaI5(g) → TaI2* + 3 I*", "values": "as above"}, {"step": "TaI2* + I* → TaI3*", "rev-vdW-DF2": [0.19, 0.22, 10.0, 10.4, 10.7], "r²SCAN+rVV10": [0.17, 0.2, 10.1, 10.5, 10.8], "optB88-vdW": [0.18, 0.2, 10.2, 10.6, 10.8], "RPBE": [0.24, 0.28, 9.4, 9.9, 10.2], "bonds_at_the_saddle": "Ta–I 3.30 Å", "log10_prefactor": 12.3}, {"step": "TaI3* + I* → TaI4*", "note": "Its lowest proposed path had no saddle. Any further barrier is the height of a pose on that path over the lowest one. In DFT further bonds parted beyond its top.", "rev-vdW-DF2": [1.52, 1.52, -3.2, -0.3, 1.8], "r²SCAN+rVV10": [1.59, 1.59, -3.9, -0.9, 1.2], "optB88-vdW": [1.43, 1.43, -2.3, 0.5, 2.4], "RPBE": [1.29, 1.29, -0.7, 1.8, 3.5], "log10_prefactor": 13.1}, {"step": "TaI4* → TaI4(g)", "rev-vdW-DF2": [5.47, 5.47, -39.1, -29.1, -22.2], "r²SCAN+rVV10": [5.76, 5.76, -42.2, -31.7, -24.4], "optB88-vdW": [5.49, 5.49, -39.4, -29.4, -22.4], "RPBE": [3.37, 3.37, -16.8, -10.7, -6.5], "log10_prefactor": 19.0}, {"step": "2 I* → I2(g)", "times": "1/2", "values": "as above"}]}, "by_thermodynamics": {"about": "Each reactant's most favourable overall reaction by itself or with the film, whatever its rate, among the calculated solids and this network's gases, by rev-vdW-DF2's free energy at 300 °C.", "TaI5": {"reaction": "TaI5(g) → TaI5(s)", "electronic energy, and free energy at 200, 300 and 400 °C with each gas at 1 bar, in eV": {"rev-vdW-DF2": [-1.25, -0.3, -0.11, 0.06], "r²SCAN+rVV10": [-1.37, -0.42, -0.23, -0.05], "optB88-vdW": [-1.54, -0.59, -0.4, -0.22], "RPBE": [0.67, 1.62, 1.8, 1.98]}, "agreement": "The functionals disagree on the sign at 300 °C, where they differ by up to 2.20 eV, or 346% of its mean size."}, "H2": "none", "NH3": {"reaction": "5 TaN(s) + NH3(g) → Ta5N6(s) + 3/2 H2(g)", "electronic energy, and free energy at 200, 300 and 400 °C with each gas at 1 bar, in eV": {"rev-vdW-DF2": [-0.01, -0.57, -0.62, -0.67], "r²SCAN+rVV10": [0.12, -0.44, -0.49, -0.54], "optB88-vdW": [-0.15, -0.71, -0.76, -0.81], "RPBE": [0.42, -0.15, -0.19, -0.25]}, "agreement": "The functionals agree on the sign at 300 °C, where they differ by up to 0.57 eV, or 111% of its mean size."}}, "decomposition_in_the_gas": {"method": "Single points in Gaussian bases in our DFT code, on PBE0-D3(BJ) structures, for the single steps that a search with the learned potential OrbMol-v2 found likeliest. Saddles have transition-state theory's rates, and bonds that break without one a ceiling, from rejoining at every collision. The rates are for 10 Pa of the vapour in 100 Pa of N2, and are forward ones alone, so less is lost where the products rejoin. Surfaces, chains and routes of several steps aren't counted, and can be far faster. Against 5 measured rates of silanes' and aluminium alkyls' eliminations at high pressure, the rates were off by a mean factor of 18.1 in ωB97M-V, 19.8 in PBE0-D3(BJ) and 86.0 in r²SCAN-D4. As free-energy barriers, in ωB97M-V, 8 differences between them of over 0.2 eV (0.68 on average) were 29% off, and 100% had the right sign. So ωB97M-V missed our pass mark (tenfold, with differences under 50% off and 85% right in sign). No transition metal's rate was checked, nor the slowing at low pressure. These rates aren't in the simulation.", "TaI5": {"fastest_at_400_°C": "TaI5 → TaI4 + I", "doubts": ["Some of these results are doubtful; see the notes after them."], "log10 of a ceiling on the calculated channels' forward rate per second at 200, 300 and 400 °C": {"ωB97M-V": [-0.5, 1.7, 3.1], "PBE0-D3(BJ)": [-3.6, -0.6, 1.3], "r²SCAN-D4": [-3.6, -0.6, 1.3], "ωB97M(2)": [-3.8, -0.8, 1.2], "CCSD(T)": [-3.2, -0.3, 1.5]}, "notes_on_the_results": {"doubts": ["ωB97M-V's energy of TaI5 → TaI4 + I is 31 kJ/mol below CCSD(T)'s 212 (both electronic), so the main value is unsure."]}}, "H2": {"fastest_at_400_°C": "H2 → 2 H", "log10 of a ceiling on the calculated channels' forward rate per second at 200, 300 and 400 °C": {"ωB97M-V": [-39.8, -31.6, -25.8], "PBE0-D3(BJ)": [-38.0, -30.1, -24.5], "r²SCAN-D4": [-39.4, -31.3, -25.6], "ωB97M(2)": [-39.8, -31.6, -25.8], "CCSD(T)": [-40.2, -31.9, -26.1]}}, "NH3": {"fastest_at_400_°C": "NH3 → NH2 + H", "log10 of a ceiling on the calculated channels' forward rate per second at 200, 300 and 400 °C": {"ωB97M-V": [-38.2, -29.6, -23.6], "PBE0-D3(BJ)": [-36.8, -28.6, -22.7], "r²SCAN-D4": [-36.3, -28.1, -22.3], "ωB97M(2)": [-38.4, -29.8, -23.8], "CCSD(T)": [-37.9, -29.4, -23.5]}}}}, "simulated_growth": {"about": "Simulated every 25 °C. Growth is the metal's atoms a nm² in the last cycle, and counts from 0.15. It's unlimited, as in chemical vapour deposition, if it's over 30 or if a dose of the precursor by itself still deposits over a quarter as much after 200 to 1,900 s of it, on the shared steps, which lack any traps or routes that this cycle's add. That deposit may then still be changing, by tenfold or more. What one reactant deposits otherwise is named at about that share, and etching is a net loss of the metal. Such rates assume an endless supply of gas. Self-limited growth needn't be saturated, since the cycle may clear the residues that stop a reactant by itself. A window is where growth is self-limited, the metal's share of the deposit is within 9 at.% of the film's, the precursor doesn't go on depositing with its residues, and no foreign solid is named. One is named only if it's favoured at the end of every dose (in unlimited growth, of the precursor's), among the elements and the incomplete set of compounds, nearly all binary, that were calculated. The face also has to hold over one atom a nm² of each of its foreign elements, even if only in whole ligands, so a solid may be favoured within a window too. Of several, the one that gains most for each of its atoms is named, though another may be more stable. All four functionals put every checked deposition from a halide, a carbonyl or RuO4 too far uphill, by about half of its enthalpy's mean size, so a lack of growth, or etching, may be false even where they agree.", "doubt": "On a nitride the model has only some of the states through which a real cycle may run, and the metal has to lose its halogens and organic ligands before it joins the film. That can decide the outcome, so a lack of growth may be false. At 325 °C in rev-vdW-DF2; 450 °C in r²SCAN+rVV10; 425 to 450 °C in optB88-vdW; 500 °C in RPBE the deposit has over 1.25 N for each Ta, so it's partly or wholly a higher nitride, though within 9 at.% of TaN. TaI4 leaves as fast as its vapour pressure in the model allows at 150 °C in rev-vdW-DF2; 200 to 225 °C in optB88-vdW. That rate is an upper bound, and the pressure can be several powers of ten off, so any etching, onset or end of growth there is unsure. In rev-vdW-DF2 TaI5's dose is over 10,000 times its vapour pressure at 50 °C, so it would probably just condense there. The model doesn't let it, so any growth there may be false. In rev-vdW-DF2 at 375 °C more of the metal goes into Ta5N6 than into TaN. It counts as the film because the whole deposit is within 9 at.% of its composition. In rev-vdW-DF2 at 300 to 400 °C a dose converts or removes nearly all of the main solid in the one layer within reach, so with a deeper reach it might go on. Whether rev-vdW-DF2 has a window rests on which adsorbates are assumed to crowd each other.", "rev-vdW-DF2": {"outcomes": {"50 to 275 °C": "no growth of TaN", "300 °C": "no growth of TaN; a dose converts or removes nearly all of the main solid within reach, so the amounts may depend on that assumed depth", "325 to 650 °C": "self-limited growth; a dose converts or removes nearly all of the main solid within reach, so the amounts may depend on that assumed depth"}, "°C": [100, 150, 200, 250, 300, 350, 400], "Ta in a cycle": [0, 0, 0, 0, 0.12, 2.1, 3.7], "N in a cycle": [0, 0, 0, 0, 0.19, 2.6, 4.2], "Ta from the precursor alone": [0, 0, 0, -0.036, 0, 0.0058, 0.016], "at_300_°C_where_the_cycles_give_no_growth": {"left_on_each_nm2": {"H*": 3.5, "N*": 3.4, "TaNI3*": 2.3, "I*": 0.27}, "most_limiting_step": "TaNI* → TaN* + I*, in the dose and purge of H2. Its barrier on the bare face is 0.24 eV. Made ten times faster both ways, it raises the growth a few cycles later from 0.12 to 0.29, the most of 23 tried that pile up no residue. Over the last 20 of 200 more cycles the mean growth is 0.29 with that haste, and 0.12 without."}}, "r²SCAN+rVV10": {"outcomes": {"50 to 325 °C": "no growth of TaN", "350 °C": "no growth of TaN; a dose converts or removes nearly all of the main solid within reach, so the amounts may depend on that assumed depth", "375 to 425 °C": "self-limited growth, off the film's composition; a dose converts or removes nearly all of the main solid within reach, so the amounts may depend on that assumed depth", "450 to 650 °C": "self-limited growth; a dose converts or removes nearly all of the main solid within reach, so the amounts may depend on that assumed depth"}, "°C": [100, 150, 200, 250, 300, 350, 400], "Ta in a cycle": [0, 0, 0, 0, 0, 0.13, 1.5], "N in a cycle": [0.033, 0, 0, 0, 0, 0.2, 2.3], "Ta from the precursor alone": [0, 0, 0, 0, -0.057, 0, -0.006], "at_350_°C_where_the_cycles_give_no_growth": {"left_on_each_nm2": {"N*": 3.5, "H*": 3.1, "TaNI3*": 2.3, "I*": 0.31}, "most_limiting_step": "NH3* → NH3(g), in the dose and purge of H2. Its barrier on the bare face is 1.84 eV. Made ten times faster both ways, it raises the growth a few cycles later from 0.13 to 0.4, the most of 23 tried that pile up no residue. Over the last 20 of 200 more cycles the mean growth is 0.4 with that haste, and 0.13 without."}}, "optB88-vdW": {"outcomes": {"50 to 300 °C": "no growth of TaN", "325 to 350 °C": "self-limited growth, off the film's composition", "375 to 400 °C": "self-limited growth, off the film's composition; a dose converts or removes nearly all of the main solid within reach, so the amounts may depend on that assumed depth", "425 to 650 °C": "self-limited growth; a dose converts or removes nearly all of the main solid within reach, so the amounts may depend on that assumed depth"}, "°C": [100, 150, 200, 250, 300, 350, 400], "Ta in a cycle": [0, 0, 0, 0, 0.031, 0.76, 4.3], "N in a cycle": [0, 0, 0, 0, 0.052, 1.2, 6.6], "Ta from the precursor alone": [0, 0, -0.019, -0.01, 0, -0.016, 0], "at_300_°C_where_the_cycles_give_no_growth": {"left_on_each_nm2": {"H*": 3.6, "N*": 2.6, "TaNI3*": 2.4, "NH*": 0.99}, "most_limiting_step": "TaNI* → TaN* + I*, in the dose and purge of H2. Its barrier on the bare face is 0.15 eV. Made ten times faster both ways, it raises the growth a few cycles later from 0.031 to 0.087, the most of 23 tried that pile up no residue. Over the last 20 of 200 more cycles the mean growth is 0.087 with that haste, and 0.031 without."}}, "RPBE": {"outcomes": {"50 to 250 °C": "no growth of TaN", "275 to 300 °C": "self-limited growth, off the film's composition", "325 to 475 °C": "self-limited growth, off the film's composition; a dose converts or removes nearly all of the main solid within reach, so the amounts may depend on that assumed depth", "500 to 650 °C": "self-limited growth; a dose converts or removes nearly all of the main solid within reach, so the amounts may depend on that assumed depth"}, "°C": [100, 150, 200, 250, 300, 350, 400], "Ta in a cycle": [0, 0, 0, 0.046, 2.1, 3.7, 3.9], "N in a cycle": [0, 0.017, 0, 0.077, 3.5, 6.2, 6.3], "Ta from the precursor alone": [0, -0.01, 0, 0, 0, 0, -0.0052], "still_changing_in_the_last_cycle": "200 °C", "at_250_°C_where_the_cycles_give_no_growth": {"left_on_each_nm2": {"NH*": 4.2, "TaNI3*": 2.2, "H*": 0.53, "I*": 0.3}, "most_limiting_step": "2 I* → I2(g), in the dose and purge of TaI5. Its barrier on the bare face is 4.41 eV. Made ten times faster both ways, it raises the growth a few cycles later from 0.046 to 0.14, the most of 22 tried that pile up no residue. Over the last 20 of 200 more cycles the mean growth is 0.14 with that haste, and 0.046 without."}}, "rev-vdW-DF2, if every adsorbate crowds every other": {"50 to 400 °C": "no growth of TaN", "425 to 450 °C": "self-limited growth, off the film's composition", "475 °C": "self-limited growth, off the film's composition; a dose converts or removes nearly all of the main solid within reach, so the amounts may depend on that assumed depth", "500 to 650 °C": "self-limited growth; a dose converts or removes nearly all of the main solid within reach, so the amounts may depend on that assumed depth"}, "rev-vdW-DF2, if a metal atom can join or leave the film with one halogen, as at a kink": {"50 to 225 °C": "no growth of TaN", "250 °C": "self-limited growth, off the film's composition", "275 to 325 °C": "self-limited growth, off the film's composition; a dose converts or removes nearly all of the main solid within reach, so the amounts may depend on that assumed depth", "350 to 650 °C": "self-limited growth; a dose converts or removes nearly all of the main solid within reach, so the amounts may depend on that assumed depth"}}, "one_simulated_cycle": {"about": "Cycle 34 of rev-vdW-DF2's simulation at 375 °C, on each nm². Only the largest amounts are given.", "doses": [{"dose": "TaI5", "gases_given_off_less_taken_up": {"TaI5(g)": -130, "TaI4(g)": 130, "I2(g)": 71, "I(g)": 0.2, "H2(g)": 0.065}, "left_after_its_purge": {"I*": 3.5, "N*": 1.9, "TaNI3*": 0.83, "H*": 0.091}, "change_in_solids": {"TaN(s)": 8.5, "Ta5N6(s)": -1.1, "Ta4N5(s)": -0.074, "Ta3N5(s)": -0.028}}, {"dose": "H2", "gases_given_off_less_taken_up": {"I2(g)": 0.27, "H2(g)": -0.07, "I(g)": 0.031, "HI(g)": 0.019}, "left_after_its_purge": {"I*": 3.5, "N*": 1.9, "TaNI3*": 0.63, "H*": 0.21}, "change_in_solids": {"TaN(s)": 0.2}}, {"dose": "NH3", "gases_given_off_less_taken_up": {"H2(g)": 2000, "NH3(g)": -1300, "N2(g)": 670, "I2(g)": 0.16, "I(g)": 0.024}, "left_after_its_purge": {"N*": 3.6, "I*": 3.4, "TaNI3*": 0.54, "H*": 0.21}, "change_in_solids": {"TaN(s)": -8.4, "Ta5N6(s)": 1.6, "Ta4N5(s)": 0.11, "Ta3N5(s)": 0.04}}]}, "simulated_window_up_to_400_°C": {"rev-vdW-DF2": "325 to 400 °C", "r²SCAN+rVV10": "none", "optB88-vdW": "none", "RPBE": "none", "agreement": "The functionals disagree on whether there is one.", "rev-vdW-DF2, if every adsorbate crowds every other": "none", "rev-vdW-DF2, if the steps whose tops weren't found have no barrier": "325 to 400 °C", "rev-vdW-DF2, if a metal atom can join or leave the film with one halogen, as at a kink": "350 to 400 °C", "self-limited growth, without the window's other conditions": {"rev-vdW-DF2": "325 to 400 °C", "r²SCAN+rVV10": "375 to 400 °C", "optB88-vdW": "325 to 400 °C", "RPBE": "275 to 400 °C"}}}